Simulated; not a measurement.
{"stack_from_the_bottom_up": "Mo(001) | Si-terminated MoSi2(001)", "subject": "The electrical resistance and the adhesion of a clean, sharp join of two conductors, as at the floor of a via in a chip's wiring.", "series": ["Sharp joins of Mo and MoSi2 (what changes is their faces or their orientation, and with those the strains of the match)", "Sharp joins with Mo(001) (what changes is the other conductor, and with it the match of the lattices)", "Sharp joins with Si-terminated MoSi2(001) (what changes is the other conductor, and with it the match of the lattices)"], "method": {"structure": "Plane-wave PAW r²SCAN in our DFT code, at 0 K, with a smooth cutoff centred on 450 eV and no spin–orbit coupling. The slab has 30 atoms and 20 Å², with vacuum beyond it and a dipole correction. Its crystals share one plane lattice, at which each bulk was relaxed along the normal. Each lead's outer planes keep that bulk's spacing, and the upper ones move as one block. The rest was relaxed with 38 k-points in the plane and 0.2 eV of Gaussian smearing, with spin. The candidate forms were ranked without spin, and only the lowest few were tried with it.", "search": "The learned potentials PET-MAD-XS and PET-MAD proposed forms, in 360 relaxations and short anneals. Those varied each crystal's translation and twin, and the number of each lead's atoms at its face (by whole formula units), which come from or go to its bulk. 2 of 2 independent searches ended within 0.01 J/m² of PET-MAD's lowest. r²SCAN relaxed 2 forms, and the lowest that kept both leads' crystals whole is given. The faces, their terminations and orientation, and the repeat were chosen, and not searched. The interfaces were kept sharp, so mixing and reaction weren't tried.", "resistance": "Landauer transmission at zero bias between two semi-infinite perfect crystals, from plane-wave PAW DFT in our DFT code, in r²SCAN, PBEsol and LAK (the meta-GGA of Lebeda, Aschebrock and Kümmel), all on one structure. The junction's potential comes from a slab of 60 atoms, with about 15 Å or more of each crystal, k-points that span 38 Å or more, a Gaussian smearing of 0.1 eV and no search for lower electronic states. Each crystal's potential comes from a bulk run of its own. The plane waves fade out smoothly around 450 eV in r²SCAN, 300 eV in PBEsol and 570 eV in LAK. The conductance per area, G, is averaged over the electrons' energies at 300 K, with the atoms at rest, and is summed over 244 inequivalent k-points in r²SCAN, on a fixed mesh of 22×22. With G₁ and G₂ the perfect crystals' ballistic conductances, the specific resistance is 1/G − (1/G₁ + 1/G₂)/2, a formula that takes the arriving electrons' directions to be randomised. 1 fΩ m² is 10⁻¹⁵ Ω m².", "adhesion": "The work of adhesion parts two materials. A bare lead is left with a perfect, pure face, for which any atoms come from or go to its bulk. Each half keeps the stack's plane lattice, and was shaken and relaxed by r²SCAN, with no search for reconstructions. The energies are single points with 80 k-points and 0.15 eV of smearing, extrapolated to none, each with a search for lower electronic states, which tries other magnetic orders in r²SCAN only. PBEsol and RPBE use r²SCAN's structures, scaled evenly to their own mean volume of the two leads."}, "checks_and_errors": {"resistance": "This method missed its lab check. On sharp joins of 27 pairs of elemental metals, the main method differed from the resistances measured in cold, mostly sputtered multilayers by a factor of 1.8 on average, with 16 too high, and several off by over threefold. A magnet counted by a quarter of the sum of its two spins' resistances. Without the 4 pairs that mix most in those samples the mean factor was 1.6. Where two pairs' measurements differ by over 75%, it ordered them rightly 83% of the time. Through a layer of h-BN it was many orders of magnitude under the one measurement, whose transferred sheet may not have been in clean contact. We found no usable measurement for a conducting liner, a residue or a compound's join. As a second code, SIESTA with TBtrans repeated 88 of our smaller junctions in PBEsol, on the same structures and by the same formula. Of those, 53 had a liner or residue, and 81 were drawn at random. It gave no result on 2 more. It hadn't finished 2 more. Our DFT code's whole resistance differed from SIESTA's by a median 1.9%, and by at most 17%.", "adhesion": "Works of adhesion missed our lab check, on 12 similar pairs, nearly all with Cu. Clean cells at 0 K differed from the measurements, most of which were made hot, by 99% of their size on average (10 too high).", "our_tests_of_these_stacks": "In 12 stacks, longer leads with refined k-points moved the resistance by under 4%, but by 9% through graphene. In eight, denser k-points moved the work by under 1%. Relaxing 4 Å more of each lead moved the work by up to 3%, and the resistance by up to 4% in six joins and by 5, 9 and 21% through three crystalline films. In 12 joins drawn at random, a search of twice the effort from another seed found a form over 0.01 J/m² lower once, by 0.02 J/m². Another orientation can change both values far more. ", "limits": "A real join is often rough, mixed or contaminated. A small repeat has no widely spaced misfit dislocations, and fixes the crystals' orientation and strain."}, "layers_in_r²SCAN": {"lower Mo": {"crystal": "bcc", "surface_cells": 2, "principal_strains_in_the_plane_percent": [0.8, 0.8], "strain_along_the_normal_percent": -0.5}, "upper MoSi2": {"crystal": "C11b", "surface_cells": 2, "principal_strains_in_the_plane_percent": [-0.8, -0.8], "strain_along_the_normal_percent": 0.3, "least_angle_between_its_closest_rows_and_those_of_the_crystal_below_deg": 0}, "atoms_added_to_the_lower_and_the_upper_lead's_perfect_face": [0, 0]}, "resistance": {"by_method": {"r²SCAN": {"specific_resistance_fOhm_m2": 9.76, "conductance_per_fOhm_m2": 0.07086, "perfect_crystal's_ballistic_conductance_per_fOhm_m2": {"lower Mo": 1.24, "upper MoSi2": 0.127}, "percent_of_channels_reflected": {"lower Mo": 94.3, "upper MoSi2": 44.0}, "percent_that_must_reflect_for_want_of_a_channel_at_the_same_wavevector_of_this_cell": {"lower Mo": 90.0, "upper MoSi2": 0.0}, "change_in_the_resistance_on_every_other_k_point_percent": -0.3}, "PBEsol": {"specific_resistance_fOhm_m2": 8.93, "conductance_per_fOhm_m2": 0.07842, "perfect_crystal's_ballistic_conductance_per_fOhm_m2": {"lower Mo": 1.27, "upper MoSi2": 0.146}, "percent_of_channels_reflected": {"lower Mo": 93.8, "upper MoSi2": 46.2}, "percent_that_must_reflect_for_want_of_a_channel_at_the_same_wavevector_of_this_cell": {"lower Mo": 88.0, "upper MoSi2": 0.0}, "change_in_the_resistance_on_every_other_k_point_percent": -1.7}, "LAK": {"specific_resistance_fOhm_m2": 12.5, "conductance_per_fOhm_m2": 0.05696, "perfect_crystal's_ballistic_conductance_per_fOhm_m2": {"lower Mo": 1.19, "upper MoSi2": 0.108}, "percent_of_channels_reflected": {"lower Mo": 95.2, "upper MoSi2": 47.4}, "percent_that_must_reflect_for_want_of_a_channel_at_the_same_wavevector_of_this_cell": {"lower Mo": 91.0, "upper MoSi2": 0.0}, "program's_estimate_of_the_k_sum's_error_in_the_conductance_percent": 0.9}}, "range_across_methods_as_percent_of_their_mean": 34.5, "what_it_adds_to_a_via_of_10_by_10_nm_in_r²SCAN_ohm": 97.6, "specific_resistance_if_the_join_scattered_every_electron_at_random_from_r²SCAN's_leads_fOhm_m2": 4.35}, "adhesion": {"lower Mo | upper MoSi2": {"work_of_adhesion_J_m2": {"r²SCAN": 5.33, "PBEsol": 5.49, "RPBE": 4.62}, "work_functions_of_the_parted_faces_in_r²SCAN_eV": {"lower half": 4.03, "upper half": 4.57}}}, "with_copper_for_comparison": {"Cu(111) | Mo(001)": {"specific_resistance_fOhm_m2": {"r²SCAN": 0.816, "PBEsol": 0.803, "LAK": 0.829}, "work_of_adhesion_J_m2": {"r²SCAN": 3.32, "PBEsol": 3.56, "RPBE": 2.63}}}, "bonds_and_charges_in_r²SCAN": {"lower Mo | upper MoSi2": {"spacing_of_the_two_first_layers_A": 1.1, "their_ranges_of_heights_A": [0.0, 0.0], "pairs_of_the_two_materials": {"Mo-Si": {"shortest_A": 2.5, "within_3.07_A": {"per_nm2": 49.6, "mean_A": 2.55}}, "Mo-Mo": {"shortest_A": 3.35, "within_3.48_A": {"per_nm2": 19.8, "mean_A": 3.35}}}, "atoms_at_the_interface": {"lower Mo": {"Mo": {"atoms": 2, "mean_bader_charge_e": 0.12, "mean_hirshfeld_moment_muB": 0.07}}, "upper MoSi2": {"Si": {"atoms": 2, "mean_bader_charge_e": -0.34, "mean_hirshfeld_moment_muB": 0.01}}}}, "the leads' deeper relaxed planes": {"lower Mo": {"Mo": {"atoms": 6, "mean_bader_charge_e": 0.04, "mean_hirshfeld_moment_muB": -0.01}}, "upper MoSi2": {"Mo": {"atoms": 4, "mean_bader_charge_e": 0.19, "mean_hirshfeld_moment_muB": -0.08}, "Si": {"atoms": 4, "mean_bader_charge_e": -0.1, "mean_hirshfeld_moment_muB": 0.0}}}, "net_bader_charge_e_per_nm2": {"lower Mo": 2.4, "upper MoSi2": -2.4}}, "notes": ["In r²SCAN, PBEsol and LAK: a crystal's potential in the slab strays from its bulk's by over 0.15 eV somewhere, so the slab may be too short.", "In r²SCAN, PBEsol and LAK: a crystal has few channels. ", "r²SCAN found moments of up to 1.4 μB in the stack, 1.2 μB in the lower half and 1.2 μB in the upper half, counting the slab's far faces. The other methods' single points lost them, so those moments may be an artefact of r²SCAN."], "structure": {"about": "The relaxed slab. Its first 6 atoms and its next 6 are perfect crystal, which the lower and the upper lead continue.", "cell_A": [[4.4919, 0.0, 0.0], [0.0, 4.4919, 0.0], [0.0, 0.0, 34.0]], "atoms_A": [["Mo", 2.246, 0.0, 9.634], ["Mo", 0.0, 2.246, 9.634], ["Mo", 0.0, 0.0, 8.067], ["Mo", 2.246, 2.246, 8.067], ["Mo", 2.246, 0.0, 6.5], ["Mo", 0.0, 2.246, 6.5], ["Si", 3.369, 3.369, 24.069], ["Si", 1.123, 1.123, 24.069], ["Si", 3.369, 1.123, 25.404], ["Si", 1.123, 3.369, 25.404], ["Mo", 3.369, 3.369, 26.697], ["Mo", 1.123, 1.123, 26.697], ["Mo", 2.246, 0.0, 15.943], ["Mo", 0.0, 2.246, 15.943], ["Mo", 0.0, 0.0, 14.304], ["Mo", 2.246, 2.246, 14.304], ["Mo", 2.246, 0.0, 12.774], ["Mo", 0.0, 2.246, 12.774], ["Mo", 0.0, 0.0, 11.21], ["Mo", 2.246, 2.246, 11.21], ["Si", 2.246, 2.246, 17.046], ["Si", 0.0, 0.0, 17.046], ["Mo", 3.369, 3.369, 18.887], ["Mo", 1.123, 1.123, 18.887], ["Si", 3.369, 1.123, 20.08], ["Si", 1.123, 3.369, 20.08], ["Si", 3.369, 3.369, 21.457], ["Si", 1.123, 1.123, 21.457], ["Mo", 3.369, 1.123, 22.784], ["Mo", 1.123, 3.369, 22.784]]}, "run_times": ["r²SCAN relaxation of a bulk crystal, in our DFT code, 2 runs (1 to 3 atoms): 9 to 17 s each on 16 vCPUs (AMD EPYC).", "r²SCAN relaxation of the bulk crystals on their common plane lattice, in our DFT code (1 atoms): 31 s on 16 vCPUs (AMD EPYC).", "search for the stack's forms with the learned potentials PET-MAD-XS and PET-MAD, 2 runs (30 atoms): 115 to 157 s each on 16 vCPUs (AMD EPYC, Intel Xeon).", "r²SCAN relaxation of the stack, in our DFT code, 3 runs (30 atoms): 101 to 130 s each on 16 vCPUs (AMD EPYC).", "r²SCAN single point, in our DFT code, 3 runs (14 to 30 atoms): 264 to 920 s each on 16 vCPUs (AMD EPYC).", "r²SCAN single point, in our DFT code (30 atoms): 34 s on one H200.", "r²SCAN relaxation of one of the parted halves, in our DFT code, 2 runs (14 to 16 atoms): 17 to 50 s each on 16 vCPUs (AMD EPYC).", "PBEsol relaxation of a bulk crystal, in our DFT code, 2 runs (1 to 3 atoms): 12 to 19 s each on 16 vCPUs (AMD EPYC).", "PBEsol single point, in our DFT code, 2 runs (14 to 16 atoms): 69 to 71 s each on 16 vCPUs (AMD EPYC, Intel Xeon).", "RPBE relaxation of a bulk crystal, in our DFT code, 2 runs (1 to 3 atoms): 11 to 14 s each on 16 vCPUs (AMD EPYC).", "RPBE single point, in our DFT code, 2 runs (14 to 16 atoms): 68 to 125 s each on 16 vCPUs (AMD EPYC, Intel Xeon).", "PBEsol single point, in our DFT code (30 atoms): 11 s on one H200.", "RPBE single point, in our DFT code (30 atoms): 16 s on one H200.", "r²SCAN transmission in our DFT code (60 atoms): 410 s on 16 vCPUs (AMD EPYC).", "PBEsol transmission in our DFT code (60 atoms): 368 s on 16 vCPUs (AMD EPYC).", "LAK transmission in our DFT code, 2 runs (60 atoms): 559 to 1,780 s each on 16 vCPUs (AMD EPYC)."]}